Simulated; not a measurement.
{"film": "Ir", "face": "Ir(111)", "precursor": "Ir(Me-amd)(CO)2", "co_reactants": ["N2O"], "abbreviations": {"HMe-amd": "N,N'-dimethylacetamidine, C4H10N2", "Me-amd": "N,N'-dimethylacetamidinate, C4H9N2"}, "about": "A calculated cycle of thermal atomic layer deposition (ALD), in growth on one face of the film itself, so it says nothing of nucleation on another material. Its values are calculated, and use a measurement only where they say so. The precursor and the process may never have been tried, and volatility wasn't calculated. * marks an adsorbed species, (g) a gas and (s) a solid. Formulas show which atoms are joined, and no multiple bonds.", "caveat": "In rev-vdW-DF2's tests of this slab with Cl, CO and an adatom, a finer k-mesh than the energies' moved an energy of adsorption by up to 0.02 eV (1.0%), a wider cell (where the site was the same) by 0.05 eV (2.3%), and more held layers by 0.06 eV (2.9%), where the percentages are of those energies' mean size.", "series": ["Thermal ALD on Ir(111) with N2O, in which the metal's precursor changes", "Thermal ALD on Ir(111) from Ir(Me-amd)(CO)2, in which the co-reactant changes", "Thermal ALD from Ir(Me-amd)(CO)2 and N2O, in which the film or its face changes"], "conditions": "Ir(Me-amd)(CO)2 at 10 Pa for 2 s, then N2O at 100 Pa for 10 s, each followed by 5 s in vacuum.", "method": {"slab": "The slab was cut from the crystal at rev-vdW-DF2's lattice (a = 3.859 Å), and is 11.1 Å thick, with its lowest 67% of atoms held.", "dft": "Plane-wave PAW DFT in our DFT code. Each adsorbed fragment and each step was calculated alone on a slab about 11 to 14 Å wide. Learned potentials proposed poses and paths, and rev-vdW-DF2 gave the structures and the adsorbates' harmonic vibrations. r²SCAN+rVV10, optB88-vdW and RPBE are single points on those. optB88-vdW is close kin to rev-vdW-DF2, so their agreement shows little. RPBE has no dispersion, and can leave a molecule unbound on those structures, which acts as a false barrier to its landing, so its kinetics means little for bulky precursors.", "network": "The steps were listed by rule: the loss of each ligand, the scissions of small fragments, chosen transfers of H and of ligands, and the ways to volatile products. A step outside that list may be faster. A metal complex or silane that any of our cycles doses is taken only in the pose in which it lands, even where a step makes it on the face. Some have a form that is lower by 0.2 to about 2 eV, so such a step can be far too slow. A larger ligand breaks down only by the one or two routes that a rough search with the learned potential PET-MAD found easiest, and takes H in one order. That choice matters: for one Ru precursor, adding other cycles' carbon fragments cut the growth 7 to 600 times, and the precursor's own deposition thousands of times.", "rates": "Harmonic transition-state theory, on the adsorbates' own modes less a saddle's lowest, with those under 50 cm⁻¹ raised to that, and ideal gases with their full entropy. There's no tunnelling, and equivalent paths count once. Diffusion and a molecule's landing in its adsorbed state are assumed to have no barrier. An atom joins or leaves a solid, with no barrier, as a bare adatom. On a flat face a lone one usually lies well above the solid, so the last ligand may leave more easily at a real step or island. A metal atom can also do so with one of the face's O, as at a kink, and in a further run with one halogen. Either can give etching, which may or may not be real. Where DFT's layers of a compound film's own elements, or of Al or Zn, gather into islands, atoms also pass straight between those and the solids, which can speed etching as well as growth, though a step's values are a lone adatom's. Other atoms first have to leave theirs.", "simulation": "Our own mean-field rate equations, with 15 sites a nm² and nothing fitted to measurements, ran from the clean face for up to 100 cycles. Residues can go on building up for thousands, so even a growth that isn't marked as still changing may later fall, or stop. By-products never return, one with a metal, Si or B but no C or H leaves no faster than its vapour pressure in that functional allows (where it isn't also a reactant, and the calculated solids and 100 Pa of O2 can make it up; RPBE's is often many powers of ten above the others', and can give false etching), and the face keeps its structure. In a cycle, residues stay on top and block the face, and a solid that their chemical potentials favour is only noted. The precursor was also run by itself, on the steps that all its cycles on this face share, and once more with its metal's carbides, nitrides, oxides and phosphides free to grow and one atomic layer of the film within reach. Any carbon of its own can also become graphite, with no barrier, in a third such run, and in no other. In those three its own O, and its N except on a nitride, are crowded as its other fragments are. No other solid has a surface of its own, so the model can miss the growth of an oxide that ends a real window. The cycles ended sooner only where they repeated exactly, or were very slow to integrate. Any others are marked as still changing if their deposit varied by over 5% plus 0.005 atoms a nm² in the last 30, unless they swing. A swing's mean can depend on the time steps. Bare foreign adatoms that are under 1e-20 a site name no solid, unless the face also holds islands of them, or bare carbon chains.", "crowding": "A fragment's binding weakens as in DFT's layers of it, or of one with the same two or more atoms other than H, and steeply beyond the densest, which a small cell can make too sharp for a large ligand. Any other, and NH3, is raised by the layer's spreading pressure times its van der Waals footprint, and if it's volatile by at most its binding. Any attraction in DFT's layers is left out, unless single atoms gather into islands. A gas with a calculated vapour pressure counts as volatile above 1e-4 Pa, a sharp switch that can itself start or stop the growth. Only this cycle's own layers lend their curves, so another cycle on this face may crowd the same fragment differently. A molecule that may lie on top of the layer takes almost no room, so one that evaporates slowly can pile up past a layer. A metal complex's saddle is raised as its reactants are, and any other by the mean of its two sides. There are no hydrogen bonds between unlike species, so NH3 and H2O are hindered too much. In 5678 of our rev-vdW-DF2 calculations of a fragment or a saddle in a layer of another, made after this rule was chosen, the mean rise was 0.52 eV, and 0.80 eV by this rule, whose mean error was 0.50 eV (77% of the rises' mean size). 40% of those layers were of O, CO, Cl or F, and 75% on pure metals. A full layer can jam, since a step's products need their whole size in it, which can give a false lack of growth. Growth can be very sensitive to those sizes: making one residue 7% smaller cut one cycle's a hundredfold, and giving fragments that differ only in H their own sizes, in place of one, moved some onsets by over 200 K, in several functionals alike. The model also assumes that H crowds only H, that bare metal atoms crowd only each other, that a co-reactant's own O, N, halogen, Si, B, Al or Zn species crowd only each other (but for O beside a halide or oxide precursor), and that all the rest crowd each other. In DFT's layers those groups do crowd each other. The assumption stands in for a real layer's defects and for reactions on top of it, so the groups' amounts can add up to more than a real face holds. One further run has a single group. Where a layer was calculated in two cells, and its lone fragment binds more strongly in the wider one than in the narrower, that gain is left out, as is any smaller repulsion."}, "checks_against_measurements": ["This model missed our pass mark against published processes (70% of each outcome right, and temperatures within 50 K, better than guessing their median and 75% in order). So did an earlier version, whose cases guided its changes. It ran at its own doses, on flat faces, and is fitted to no case, but wasn't built blind to any. Growth counted, self-limited or not, at any temperature that the paper tried, unless one foreign solid stayed favoured. The figures are rev-vdW-DF2's. Its new cases are too few for a pass. Of 6 processes that grew the metal, it grew it in 3, but all of those are just old cases with one more dose. In 6 that grew an oxide or a nitride, it grew no metal, but nothing else either. For 7 precursors, its temperatures of decomposition were a mean 219 K from the published ones (42% of the absolute temperature; +162 K with its sign), or 120 K (23%; +40 K) if their carbon can become graphite, against 85 K for guessing their median. Many of the published ones are only upper bounds, and one is disputed. On the old cases, which are no test of the changes, it grew the metal in 19 of the 24 that did (RPBE in 4, and rev-vdW-DF2 in 2 if every adsorbate crowds every other), and wrongly in 3 of the 11 that didn't. It was off by 78 K (16%; +58 K) in 18 lowest reported temperatures of growth, against 47 K for guessing, and by 267 K (50%; +255 K) in 8 of decomposition, or 126 K (24%; +37 K) with graphite, against 86 K. Temperatures outside 50 to 650 °C count as those ends, and without graphite 9 of the 15 precursors didn't decompose below 650 °C. Most of the processes that grew the metal burn the ligands of Ru, Rh or Ir, and none confirms the model's growth from a chloride, or of a silicide or an aluminide.", "Against the tabulated enthalpies of 26 whole reactions of 12 precursors (halides, carbonyls and RuO₄), for each molecule of precursor, the mean absolute error was 1.57 eV (47% of the mean size) in rev-vdW-DF2, 1.59 (47%) in r²SCAN+rVV10, 1.94 (57%) in optB88-vdW and 1.76 (52%) in RPBE. Every one was too far uphill in every method, so the methods' spread doesn't show this error. VASP repeated three of them in all but RPBE, and was a further 0.05 to 0.36 eV uphill (2% to 13% of the error). In rev-vdW-DF2, 93 differences between them of over 0.3 eV (5.1 on average) were 15% off, and 95% had the right sign. So rev-vdW-DF2 missed our pass mark (0.5 eV and 15%). For 3 that burn two precursors' ligands, the mean absolute error was 5.53 eV (8.9% of the mean size) in rev-vdW-DF2, 4.46 (7.1%) in r²SCAN+rVV10, 5.67 (9.1%) in optB88-vdW and 4.88 (7.8%) in RPBE. So rev-vdW-DF2 missed our pass mark (the same).", "Against 15 barriers of small molecules on Ru, Rh, Ir and NiAl, derived from measurements (three are those of functionals that match molecular beams, one of them RPBE), the mean absolute error was 0.41 eV (46% of the mean size) in rev-vdW-DF2, 0.50 (55%) in r²SCAN+rVV10, 0.35 (39%) in optB88-vdW and 0.16 (18%) in RPBE. On average rev-vdW-DF2 put the 7 from the gas 0.56 eV (77%) too low, the 5 splittings on the surface 0.29 eV (31%) too low and the 3 recombinations 0.28 eV (22%) too high. In rev-vdW-DF2, 29 differences between them of over 0.2 eV (0.87 on average) were 58% off, and 86% had the right sign. So rev-vdW-DF2 missed our pass mark (0.2 eV and 25%, with differences under 50% off and 85% right in sign). RPBE met it. Trends between faces are barely tested. No measured case had a halogen, a precursor or a large ligand, or was on Mo or a silicide.", "Against 9 binding energies of H, O and small molecules on Ru, Rh and Ir, derived from measurements, the mean absolute error was 0.33 eV (29% of the mean size) in rev-vdW-DF2, 0.49 (43%) in r²SCAN+rVV10, 0.33 (29%) in optB88-vdW and 0.29 (25%) in RPBE. In rev-vdW-DF2, all of them were too strong. RPBE's error is mostly that of NH₃ and two alkanes, which it binds too weakly or not at all. In rev-vdW-DF2, 7 differences between them of over 0.2 eV (0.61 on average) were 25% off, and 100% had the right sign. So rev-vdW-DF2 missed our pass mark (0.2 eV and 25%, with differences under 50% off and 85% right in sign). Trends between faces are barely tested. No measured case had a halogen, a precursor or a large ligand, or was on Mo or a compound."], "this_network": {"fragments": 102, "steps": {"with a saddle": 188, "with no saddle on their lowest proposed path": 1, "with an estimated top": 2, "left out for want of a value": 1}, "layers": 17, "left_out": ["CH3CH* + O* → CH3C* + OH*"]}, "how_steps_are_given": "Each functional's list is the reaction energy and the barrier (electronic, in eV), and log10 of the rate constant per second at 200, 300 and 400 °C. All are for the bare face, and count from reactants that lie apart, so crowding changes them. A rate is the constant times each reactant's coverage, and a landing's is for one site at its dose's pressure. The bonds and the prefactor are rev-vdW-DF2's, and the prefactor goes with the electronic barrier at 300 °C. The lists of fastest steps rank only scissions, chosen transfers and desorption, and not additions or most other reverse steps, which may be faster.", "cycle": {"simulation": "rev-vdW-DF2's at 300 °C", "outcome": "self-limited growth", "its last cycle's balance for each Ir atom, to two figures, without traces but with side reactions, which an endless supply of gas can make huge": "Ir(Me-amd)(CO)2(g) + 1.1 N2O(g) → Ir(s) + 0.57 CH3NC(CH3)NCH2(g) + 0.43 CH3CN(g) + 0.48 CO2(g) + 0.43 HCN(g) + 1.9 CO(g) + 1.2 H2(g) + 1.1 N2(g) + 0.15 H2O(g)", "route": "One closed route along that cycle's net flows, for one unit of Ir. Others run beside it, so its net reaction needn't be the balance. On balance this route takes up no N2O.", "net": {"reaction": "Ir(Me-amd)(CO)2(g) → Ir(s) + CH3NC(CH3)NCH2(g) + 2 CO(g) + 1/2 H2(g)", "electronic energy, and free energy at 200, 300 and 400 °C with each gas at 1 bar, in eV": {"rev-vdW-DF2": [2.55, 0.64, 0.3, -0.04], "r²SCAN+rVV10": [2.72, 0.8, 0.46, 0.12], "optB88-vdW": [2.55, 0.63, 0.29, -0.05], "RPBE": [2.53, 0.61, 0.27, -0.07]}, "agreement": "The functionals agree on the sign at 300 °C, where they differ by up to 0.19 eV, or 58% of its mean size.", "by_other_methods": {"about": "Enthalpy at 298 K, partly from measurement. The gases and the solid's free atoms are in each method, in Gaussians, with rev-vdW-DF2's vibrations. The atoms condense by their elements' measured enthalpies of sublimation (CRC Handbook, 2000), and a compound forms from its elements in rev-vdW-DF2. It has no spin–orbit coupling, whose lowering of a heavy atom would put deposition further downhill. No rate or simulation uses it. Against the tabulated enthalpies of 12 reductions of gaseous halides and oxides by H₂, the mean absolute error was 0.46 eV (20% of the mean size) in ωB97M-V, 0.55 (23%) in ωB97M(2) and 0.35 (15%) in CCSD(T). So ωB97M-V missed our pass mark (0.5 eV and 15%). On the 26 reactions by which the slabs' methods were checked, the mean absolute error was 0.72 eV (21% of the mean size) in ωB97M-V, 0.85 (25%) in ωB97M(2) and 0.32 (9.4%) in CCSD(T). On the 3 that burn ligands, the mean absolute error was 1.68 eV (2.7% of the mean size) in ωB97M-V, 1.68 (2.7%) in ωB97M(2) and 0.32 (2.1%) in CCSD(T) (on the 1 that gave a value). No scored case had Rh or Ir.", "enthalpy_at_25_°C_eV": {"CCSD(T)": 2.01, "ωB97M-V": 1.7, "ωB97M(2)": 2.52}}}, "doses": [{"dose": "Ir(Me-amd)(CO)2", "sum": "Ir(Me-amd)(CO)2(g) → Ir(s) + CH3NC(CH3)NCH2(g) + 2 CO(g) + 1/2 H2(g)", "steps": [{"step": "Ir(Me-amd)(CO)2(g) → Ir(Me-amd)(CO)2*", "rev-vdW-DF2": [-3.39, 0.0, 3.6, 3.6, 3.6], "r²SCAN+rVV10": [-3.96, 0.0, 3.6, 3.6, 3.6], "optB88-vdW": [-3.36, 0.0, 3.6, 3.6, 3.6], "RPBE": [-1.46, 0.0, 3.6, 3.6, 3.6]}, {"step": "Ir(Me-amd)(CO)2* → Ir(Me-amd)(CO)* + CO*", "rev-vdW-DF2": [-0.36, 0.07, 8.9, 9.0, 9.0], "r²SCAN+rVV10": [-0.52, 0.0, 10.0, 9.9, 9.8], "optB88-vdW": [-0.37, 0.14, 8.1, 8.3, 8.4], "RPBE": [0.11, 0.82, 0.9, 2.3, 3.4], "bonds_at_the_saddle": "Ir–C 2.39 Å", "log10_prefactor": 9.5}, {"step": "Ir(Me-amd)(CO)* → Ir(Me-amd)* + CO*", "rev-vdW-DF2": [0.04, 0.57, 8.9, 9.9, 10.7], "r²SCAN+rVV10": [0.1, 0.67, 7.8, 9.1, 10.0], "optB88-vdW": [0.02, 0.54, 9.3, 10.3, 11.0], "RPBE": [-0.7, 0.0, 13.0, 13.1, 13.1], "bonds_at_the_saddle": "Ir–C 2.47 Å", "log10_prefactor": 15.0}, {"step": "Ir(Me-amd)* → Ir* + Me-amd*", "rev-vdW-DF2": [0.26, 0.58, 4.8, 5.9, 6.6], "r²SCAN+rVV10": [0.22, 0.55, 5.0, 6.0, 6.8], "optB88-vdW": [0.27, 0.55, 5.0, 6.0, 6.8], "RPBE": [0.82, 1.25, -2.4, -0.1, 1.6], "bonds_at_the_saddle": "Ir–N 2.60 Å", "log10_prefactor": 10.9}, {"step": "Me-amd* → CH3NC(CH3)NCH2* + H*", "rev-vdW-DF2": [-0.35, 0.68, 7.0, 8.0, 8.8], "r²SCAN+rVV10": [-0.44, 0.63, 7.5, 8.5, 9.2], "optB88-vdW": [-0.25, 0.82, 5.5, 6.8, 7.7], "RPBE": [-0.11, 0.92, 4.4, 5.9, 7.0], "bonds_at_the_saddle": "C–H 1.41 Å", "log10_prefactor": 14.0}, {"step": "CH3NC(CH3)NCH2* → CH3NC(CH3)NCH2(g)", "rev-vdW-DF2": [3.32, 3.32, -14.9, -9.0, -4.8], "r²SCAN+rVV10": [3.77, 3.77, -19.8, -13.0, -8.2], "optB88-vdW": [3.23, 3.23, -13.9, -8.1, -4.1], "RPBE": [1.62, 1.62, 3.2, 6.0, 8.0], "log10_prefactor": 20.2}, {"step": "CO* → CO(g)", "times": "2", "rev-vdW-DF2": [2.18, 2.18, -6.5, -2.7, 0.0], "r²SCAN+rVV10": [2.43, 2.43, -9.2, -4.8, -1.8], "optB88-vdW": [2.13, 2.13, -6.0, -2.3, 0.4], "RPBE": [1.8, 1.8, -2.5, 0.7, 2.9], "log10_prefactor": 16.5}, {"step": "2 H* → H2*", "times": "1/2", "rev-vdW-DF2": [0.96, 1.01, 4.0, 6.0, 7.3], "r²SCAN+rVV10": [1.18, 1.19, 2.2, 4.4, 6.0], "optB88-vdW": [0.88, 0.95, 4.7, 6.5, 7.8], "RPBE": [0.77, 0.93, 4.9, 6.7, 7.9], "bonds_at_the_saddle": "H–H 0.76 Å", "log10_prefactor": 14.9}, {"step": "H2* → H2(g)", "times": "1/2", "rev-vdW-DF2": [0.05, 0.05, 11.1, 11.0, 11.0], "r²SCAN+rVV10": [0.06, 0.06, 11.0, 10.9, 10.9], "optB88-vdW": [0.06, 0.06, 11.0, 10.9, 10.9], "RPBE": [-0.02, 0.0, 11.8, 11.6, 11.5], "log10_prefactor": 11.4}, {"step": "Ir* → Ir(s)", "reaction_energy_eV": {"rev-vdW-DF2": -1.83, "r²SCAN+rVV10": -1.93, "optB88-vdW": -1.73, "RPBE": -1.72}}]}]}, "competing_reactions": {"fastest_steps_of_each_reactant_and_ligand": {"Ir(Me-amd)(CO)2*": [{"step": "Ir(Me-amd)(CO)2* → Ir(Me-amd)(CO)* + CO*", "values": "as above"}, {"step": "Ir(Me-amd)(CO)2* → Ir(CO)2* + Me-amd*", "note": "Its top is the highest of several saddles.", "rev-vdW-DF2": [-0.12, 0.31, 7.0, 7.6, 8.0], "r²SCAN+rVV10": [-0.17, 0.24, 7.7, 8.2, 8.5], "optB88-vdW": [-0.16, 0.33, 6.8, 7.4, 7.9], "RPBE": [-0.07, 0.81, 1.7, 3.2, 4.3], "bonds_at_the_saddle": "Ir–N 2.21 Å", "log10_prefactor": 10.3}, {"step": "Ir(Me-amd)(CO)2* → Ir(CH3NC(CH3)NCH2)(CO)2* + H*", "rev-vdW-DF2": [-0.35, 0.47, 6.1, 6.7, 7.1], "r²SCAN+rVV10": [-0.49, 0.4, 6.9, 7.3, 7.6], "optB88-vdW": [-0.21, 0.52, 5.6, 6.3, 6.8], "RPBE": [0.4, 1.27, -2.5, -0.4, 1.1], "bonds_at_the_saddle": "C–H 1.64 Å", "log10_prefactor": 10.8}, {"step": "Ir(Me-amd)(CO)2* → Ir(Me-amd)(CO)2(g)", "rev-vdW-DF2": [3.39, 3.39, -16.7, -10.5, -6.2], "r²SCAN+rVV10": [3.96, 3.96, -22.7, -15.5, -10.4], "optB88-vdW": [3.36, 3.36, -16.3, -10.2, -6.0], "RPBE": [1.46, 1.46, 3.9, 6.5, 8.3], "log10_prefactor": 19.3}], "N2O*": [{"step": "N2O* → N2* + O*", "rev-vdW-DF2": [-2.32, 0.03, 12.9, 12.9, 12.9], "r²SCAN+rVV10": [-2.5, 0.05, 12.7, 12.8, 12.8], "optB88-vdW": [-2.36, 0.02, 13.0, 13.0, 13.1], "RPBE": [-2.34, 0.04, 12.8, 12.9, 12.9], "bonds_at_the_saddle": "N–O 1.50 Å", "log10_prefactor": 13.2}, {"step": "N2O* → N2O(g)", "rev-vdW-DF2": [0.56, 0.56, 10.4, 11.4, 12.1], "r²SCAN+rVV10": [0.74, 0.74, 8.5, 9.8, 10.7], "optB88-vdW": [0.59, 0.59, 10.2, 11.2, 11.9], "RPBE": [-0.26, 0.0, 13.0, 13.1, 13.1], "log10_prefactor": 16.4}, {"step": "N2O* → NO* + N*", "rev-vdW-DF2": [-1.36, 0.31, 9.9, 10.4, 10.8], "r²SCAN+rVV10": [-1.42, 0.38, 9.1, 9.8, 10.3], "optB88-vdW": [-1.24, 0.37, 9.2, 9.9, 10.4], "RPBE": [-1.17, 0.33, 9.7, 10.3, 10.7], "bonds_at_the_saddle": "N–N 1.82 Å", "log10_prefactor": 13.2}], "Me-amd*": [{"step": "Me-amd* → CH3NC(CH3)NCH2* + H*", "values": "as above"}, {"step": "Me-amd* + O* → CH3NC(CH3)NCH2* + OH*", "rev-vdW-DF2": [-0.09, 1.26, 0.3, 2.4, 3.9], "r²SCAN+rVV10": [-0.15, 1.33, -0.5, 1.8, 3.4], "optB88-vdW": [0.0, 1.31, -0.3, 2.0, 3.5], "RPBE": [0.09, 1.38, -1.0, 1.3, 3.0], "bonds_at_the_saddle": "C–H 1.53 Å, H–O 1.10 Å", "log10_prefactor": 13.5}], "CO*": [{"step": "CO* → CO(g)", "values": "as above"}, {"step": "CO* → C* + O*", "rev-vdW-DF2": [1.25, 3.12, -20.5, -14.8, -10.8], "r²SCAN+rVV10": [1.18, 3.24, -21.8, -15.9, -11.8], "optB88-vdW": [1.36, 3.23, -21.7, -15.8, -11.7], "RPBE": [1.66, 3.49, -24.5, -18.1, -13.6], "bonds_at_the_saddle": "C–O 1.82 Å", "log10_prefactor": 12.6}]}, "the_precursor_alone": {"about": "One dose and purge of the precursor on the clean face at 400 °C, in rev-vdW-DF2's simulation.", "gases_given_off_less_taken_up_per_nm2": {"CO(g)": 350, "Ir(Me-amd)(CO)2(g)": -180, "H2(g)": 150, "CH3NC(CH3)NCH2(g)": 140, "HCN(g)": 39, "CH3CN(g)": 38, "C2H2(g)": 16}, "left_on_each_nm2": {"C*": 3.0, "CH*": 1.3, "C2*": 1.0, "CHC*": 0.31}, "one_of_its_routes": "Ir(Me-amd)(CO)2(g) → Ir(s) + CH3NC(CH3)NCH2(g) + 2 CO(g) + 1/2 H2(g)", "steps": [{"step": "Ir(Me-amd)(CO)2(g) → Ir(Me-amd)(CO)2*", "values": "as above"}, {"step": "Ir(Me-amd)(CO)2* → Ir(Me-amd)(CO)* + CO*", "values": "as above"}, {"step": "Ir(Me-amd)(CO)* → Ir(Me-amd)* + CO*", "values": "as above"}, {"step": "Ir(Me-amd)* → Ir* + Me-amd*", "values": "as above"}, {"step": "Me-amd* → CH3NC(CH3)NCH2* + H*", "values": "as above"}, {"step": "CH3NC(CH3)NCH2* → CH3NC(CH3)NCH2(g)", "values": "as above"}, {"step": "CO* → CO(g)", "times": "2", "values": "as above"}, {"step": "2 H* → H2*", "times": "1/2", "values": "as above"}, {"step": "H2* → H2(g)", "times": "1/2", "values": "as above"}, {"step": "Ir* → Ir(s)", "values": "as above"}]}, "by_thermodynamics": {"about": "Each reactant's most favourable overall reaction by itself or with the film, whatever its rate, among the calculated solids and this network's gases, by rev-vdW-DF2's free energy at 300 °C.", "Ir(Me-amd)(CO)2": {"reaction": "Ir(Me-amd)(CO)2(g) → Ir(s) + 11/4 C(s) + CO2(g) + N2(g) + 9/4 CH4(g)", "electronic energy, and free energy at 200, 300 and 400 °C with each gas at 1 bar, in eV": {"rev-vdW-DF2": [-2.71, -4.66, -5.02, -5.37], "r²SCAN+rVV10": [-2.84, -4.79, -5.15, -5.5], "optB88-vdW": [-2.67, -4.62, -4.98, -5.33], "RPBE": [-2.54, -4.49, -4.85, -5.2]}, "agreement": "The functionals agree on the sign at 300 °C, where they differ by up to 0.30 eV, or 6% of its mean size."}, "N2O": {"reaction": "1/2 Ir(s) + N2O(g) → 1/2 IrO2(s) + N2(g)", "electronic energy, and free energy at 200, 300 and 400 °C with each gas at 1 bar, in eV": {"rev-vdW-DF2": [-1.68, -1.61, -1.59, -1.57], "r²SCAN+rVV10": [-1.9, -1.83, -1.81, -1.79], "optB88-vdW": [-1.89, -1.82, -1.8, -1.78], "RPBE": [-1.3, -1.23, -1.21, -1.19]}, "agreement": "The functionals agree on the sign at 300 °C, where they differ by up to 0.60 eV, or 37% of its mean size."}}, "decomposition_in_the_gas": {"method": "Single points in Gaussian bases in our DFT code, on PBE0-D3(BJ) structures, for the single steps that a search with the learned potential OrbMol-v2 found likeliest. Saddles have transition-state theory's rates, and bonds that break without one a ceiling, from rejoining at every collision. The rates are for 10 Pa of the vapour in 100 Pa of N2, and are forward ones alone, so less is lost where the products rejoin. Surfaces, chains and routes of several steps aren't counted, and can be far faster. Against 5 measured rates of silanes' and aluminium alkyls' eliminations at high pressure, the rates were off by a mean factor of 18.1 in ωB97M-V, 19.8 in PBE0-D3(BJ) and 86.0 in r²SCAN-D4. As free-energy barriers, in ωB97M-V, 8 differences between them of over 0.2 eV (0.68 on average) were 29% off, and 100% had the right sign. So ωB97M-V missed our pass mark (tenfold, with differences under 50% off and 85% right in sign). No transition metal's rate was checked, nor the slowing at low pressure. These rates aren't in the simulation.", "Ir(Me-amd)(CO)2": {"fastest_at_400_°C": "Ir(Me-amd)(CO)2 → Ir(Me-amd)(CO) + CO", "log10 of a ceiling on the calculated channels' forward rate per second at 200, 300 and 400 °C": {"ωB97M-V": [-10.6, -5.5, -1.9], "PBE0-D3(BJ)": [-13.8, -8.2, -4.2], "r²SCAN-D4": [-14.9, -9.1, -5.0], "ωB97M(2)": [-12.5, -7.1, -3.3], "CCSD(T)": [-11.4, -6.2, -2.5]}}, "N2O": {"fastest_at_400_°C": "N2O → N2 + O", "doubts": ["Some of these results are doubtful; see the notes after them."], "log10 of a ceiling on the calculated channels' forward rate per second at 200, 300 and 400 °C": {"ωB97M-V": [-8.2, -5.2, -3.2], "PBE0-D3(BJ)": [-12.3, -8.5, -5.9], "r²SCAN-D4": [-14.2, -10.2, -7.3], "ωB97M(2)": [-8.5, -5.5, -3.4], "CCSD(T)": [-7.4, -4.6, -2.6]}, "notes_on_the_results": {"doubts": ["The fastest channel, N2O → N2 + O, needs a change of spin, so its real rate may be lower by many powers of ten."]}}}}, "simulated_growth": {"about": "Simulated every 25 °C. Growth is the metal's atoms a nm² in the last cycle, and counts from 0.15. It's unlimited, as in chemical vapour deposition, if it's over 30 or if a dose of the precursor by itself still deposits over a quarter as much after 200 to 1,900 s of it, on the shared steps, which lack any traps or routes that this cycle's add. That deposit may then still be changing, by tenfold or more. What one reactant deposits otherwise is named at about that share, and etching is a net loss of the metal. Such rates assume an endless supply of gas. Self-limited growth needn't be saturated, since the cycle may clear the residues that stop a reactant by itself. A window is where growth is self-limited, the metal's share of the deposit is within 9 at.% of the film's, the precursor doesn't go on depositing with its residues, and no foreign solid is named. One is named only if it's favoured at the end of every dose (in unlimited growth, of the precursor's), among the elements and the incomplete set of compounds, nearly all binary, that were calculated. The face also has to hold over one atom a nm² of each of its foreign elements, even if only in whole ligands, so a solid may be favoured within a window too. Of several, the one that gains most for each of its atoms is named, though another may be more stable. Wherever growth passed those tests as self-limited, up to five cycles were also run with the precursor's dose 100 times as long, and likewise with that of any co-reactant with Al or Zn. The precursor's part of a deposit is its metal, and that co-reactant's is all the rest. Unless that part was then under 4.5 atoms a nm², or under 7.5 times the usual growth, whole runs followed with the dose 10 and 100 times as long, and one that swings gives its mean. A rise from one length to the next is steep if each usual dose's length adds over 0.15 atoms a nm², and over a quarter of the usual growth. Growth doesn't count as self-limited where that part passes 45 atoms a nm² (80 for the precursor on a metal, with a co-reactant of Si or B, or with one of Al or Zn where the precursor alone deposits under 0.15) with or after a steep rise, even if it then levels off. Where the hundredfold dose gave under 45, but over 13.5 and over 22.5 times the usual growth, a dose 1,000 times as long was run too, which counts only if its own rise is steep. All those runs start from the clean face, which a longer dose can poison sooner, so a rise can be missed. The amounts are given up to 400 °C, and not for the further runs. All four functionals put every checked deposition from a halide, a carbonyl or RuO4 too far uphill, by about half of its enthalpy's mean size, so a lack of growth, or etching, may be false even where they agree.", "doubt": "The precursor's carbon has no sink in the model's main runs, so any that stays shuts the face, and limits the growth by assumption. A lack of deposition by the precursor alone, or a window's upper end, is therefore no sign that it's stable. In the other limit, if its carbon can also become graphite with no barrier, which may be too easy, the precursor alone first goes on depositing at 175 °C in rev-vdW-DF2. Only bare C atoms and chains become graphite, so any other fragments can jam the face, and delay that by over 100 K. IrO3 leaves as fast as its vapour pressure in the model allows at 325 to 400 °C in rev-vdW-DF2; 500 to 625 °C in r²SCAN+rVV10; 325 to 475 °C in optB88-vdW. That rate is an upper bound, and the pressure can be several powers of ten off, so any etching, onset or end of growth there is unsure. Growth counts as self-limited at 250 to 475 °C in RPBE, though it's unlimited at a lower temperature. Only thresholds tell the two apart, so it may still rise in step with the dose. Whether rev-vdW-DF2 has a window rests on which adsorbates are assumed to crowd each other.", "rev-vdW-DF2": {"outcomes": {"50 to 100 °C": "no growth of Ir, with solid C favoured", "125 to 250 °C": "self-limited growth, with solid C favoured", "275 to 300 °C": "self-limited growth", "325 to 650 °C": "unlimited growth, with solid C favoured"}, "°C": [100, 150, 200, 250, 300, 350, 400], "Ir in a cycle": [0.1, 0.53, 3.3, 9.0, 26, 45, 180], "Ir from the precursor alone, with no sink for its carbon": [0.025, 0.022, 0.056, 0.21, 2.4, 26, 170], "Ir from the precursor alone, if its residues can form solids, and its carbon graphite, with no barrier": [0.025, 0.026, 0.55, 5.0, 35, 300, 1600], "atoms a nm² in a cycle with longer doses of Ir(Me-amd)(CO)2": {"125 °C": {"times as long": [1, 10, 100], "Ir": [0.2, 0.74, 3.4]}, "150 °C": {"times as long": [1, 10, 100], "Ir": [0.53, 2.0, 11]}, "175 °C": {"times as long": [1, 10, 100], "Ir": [1.4, 5.4, 26]}, "200 °C": {"times as long": [1, 10, 100], "Ir": [3.3, 10, 38]}, "225 °C": {"times as long": [1, 10, 100], "Ir": [5.7, 17, 56]}, "300 °C": {"times as long": [1, 10, 100], "Ir": [26, 49, 230]}}, "C left in broken ligands by its first dose": [7.5, 12, 14, 8.9, 11, 11, 7.0], "at_100_°C_where_the_cycles_give_no_growth": {"left_on_each_nm2": {"O*": 8.0, "CH3C(N)NC*": 3.3, "CNH*": 2.0, "CNH2*": 0.22}, "most_limiting_step": "CH3NC(CH3)NCH2* → CH3NC(CH3)NCH2(g), in the dose and purge of Ir(Me-amd)(CO)2. Its barrier on the bare face is 3.32 eV. Made ten times faster both ways, it raises the growth a few cycles later from 0.1 to 0.33, the most of 23 tried that pile up no residue. Over the last 20 of 200 more cycles the mean growth is 0.26 with that haste, and 0.09 without."}}, "r²SCAN+rVV10": {"outcomes": {"50 °C": "no growth of Ir, with solid IrO2 favoured", "75 to 125 °C": "no growth of Ir, with solid C favoured", "150 to 275 °C": "self-limited growth, with solid C favoured", "300 to 350 °C": "self-limited growth", "375 to 650 °C": "unlimited growth, with solid C favoured"}, "°C": [100, 150, 200, 250, 300, 350, 400], "Ir in a cycle": [0.033, 0.34, 2.4, 6.8, 11, 17, 38], "Ir from the precursor alone, with no sink for its carbon": [0.0091, 0.0076, 0.072, 0.11, 0.45, 3.7, 28], "Ir from the precursor alone, if its residues can form solids, and its carbon graphite, with no barrier": [0.0091, 0.008, 0.12, 1.4, 6.5, 52, 450], "atoms a nm² in a cycle with longer doses of Ir(Me-amd)(CO)2": {"150 °C": {"times as long": [1, 10, 100], "Ir": [0.34, 1.2, 5.9]}, "175 °C": {"times as long": [1, 10, 100], "Ir": [1.1, 3.0, 17]}, "200 °C": {"times as long": [1, 10, 100], "Ir": [2.4, 7.5, 22]}, "325 °C": {"times as long": [1, 10, 100], "Ir": [14, 24, 110]}, "350 °C": {"times as long": [1, 10, 100], "Ir": [17, 42, 290]}}, "C left in broken ligands by its first dose": [8.1, 9.5, 15, 13, 7.8, 12, 8.5], "at_125_°C_where_the_cycles_give_no_growth": {"left_on_each_nm2": {"O*": 9.0, "CH3C(N)NC*": 2.5, "CN*": 1.9, "CNH*": 1.5}, "most_limiting_step": "CH3NC(CH3)NCH2* → CH3NC(CH3)NCH2(g), in the dose and purge of Ir(Me-amd)(CO)2. Its barrier on the bare face is 3.77 eV. Made ten times faster both ways, it raises the growth a few cycles later from 0.11 to 0.36, the most of 25 tried that pile up no residue. Over the last 20 of 200 more cycles the mean growth is 0.33 with that haste, and 0.11 without."}}, "optB88-vdW": {"outcomes": {"50 °C": "no growth of Ir, with solid IrO2 favoured", "75 °C": "self-limited growth, with solid C favoured", "100 to 125 °C": "no growth of Ir, with solid C favoured", "150 to 175 °C": "self-limited growth, with solid C favoured", "200 to 250 °C": "growth, with solid C favoured; the deposit rises steeply with a longer dose of Ir(Me-amd)(CO)2, to several layers", "275 °C": "growth; the deposit rises steeply with a longer dose of Ir(Me-amd)(CO)2, to several layers", "300 to 650 °C": "unlimited growth, with solid C favoured"}, "°C": [100, 150, 200, 250, 300, 350, 400], "Ir in a cycle": [0.044, 0.34, 2.9, 14, 64, 170, 410], "Ir from the precursor alone, with no sink for its carbon": [0.03, 0.064, 0.26, 1.4, 19, 120, 400], "Ir from the precursor alone, if its residues can form solids, and its carbon graphite, with no barrier": [0.03, 0.079, 0.9, 8.7, 76, 370, 1100], "atoms a nm² in a cycle with longer doses of Ir(Me-amd)(CO)2": {"150 °C": {"times as long": [1, 10, 100], "Ir": [0.34, 1.4, 9.6]}, "175 °C": {"times as long": [1, 10, 100], "Ir": [1.3, 4.2, 28]}, "200 °C": {"times as long": [1, 10, 100], "Ir": [2.9, 11, 61]}, "225 °C": {"times as long": [1, 10, 100], "Ir": [6.3, 28, 170]}, "250 °C": {"times as long": [1, 10, 100], "Ir": [14, 72, 330]}, "275 °C": {"times as long": [1, 10, 100], "Ir": [29, 180, 690]}}, "still_changing_in_the_last_cycle": "100 to 125 °C", "earlier_cycles_that_did_grow_where_the_last_doesn't,_if_ten_or_more": {"100 °C": 46, "125 °C": 28}, "C left in broken ligands by its first dose": [7.2, 12, 13, 9.6, 10, 10, 5.7], "at_50_°C_where_the_cycles_give_no_growth": {"left_on_each_nm2": {"O*": 7.9, "CH3C(N)NC*": 4.4, "CN*": 0.25, "CNH*": 0.17}, "most_limiting_step": "CH3NC(CH3)NCH2* → CH3NC(CH3)NCH2(g), in the dose and purge of Ir(Me-amd)(CO)2. Its barrier on the bare face is 3.23 eV. Made ten times faster both ways, it raises the growth a few cycles later from 0.051 to 0.083, the most of 11 tried that pile up no residue. Over the last 20 of 200 more cycles the mean growth is 0.098 with that haste, and 0.051 without."}}, "RPBE": {"outcomes": {"50 °C": "no growth of Ir", "75 to 150 °C": "no growth of Ir, with solid C favoured", "175 to 225 °C": "unlimited growth, with solid C favoured", "250 to 325 °C": "self-limited growth, with solid C favoured", "350 to 475 °C": "self-limited growth", "500 to 650 °C": "etching"}, "°C": [100, 150, 200, 250, 300, 350, 400], "Ir in a cycle": [0.0073, 0.097, 0.28, 0.65, 2.0, 3.2, 6.0], "Ir from the precursor alone, with no sink for its carbon": [0, 0.019, 0.15, 0.12, 0.051, 0.049, 0.048], "Ir from the precursor alone, if its residues can form solids, and its carbon graphite, with no barrier": [0, 0.019, 0.22, 0.42, 1.0, 0.14, 0.14], "atoms a nm² in a cycle with longer doses of Ir(Me-amd)(CO)2": {"250 °C": {"times as long": [1, 10, 100, 1000], "Ir": [0.65, 3.4, 24, 110]}, "275 °C": {"times as long": [1, 10, 100, 1000], "Ir": [1.2, 5.9, 29, 110]}, "300 °C": {"times as long": [1, 10, 100], "Ir": [2.0, 7.7, 31]}, "325 °C": {"times as long": [1, 10, 100], "Ir": [2.5, 9.2, 31]}, "350 °C": {"times as long": [1, 10, 100], "Ir": [3.2, 10, 31]}, "375 °C": {"times as long": [1, 10, 100], "Ir": [4.3, 11, 33]}}, "still_changing_in_the_last_cycle": "200 °C", "C left in broken ligands by its first dose": [0.17, 0.79, 1.4, 1.4, 1.7, 1.2, 0.97], "at_150_°C_where_the_cycles_give_no_growth": {"left_on_each_nm2": {"CO*": 3.2, "O*": 3.1, "CNH*": 0.54}, "most_limiting_step": "CO* + O* → CO2*, in the dose and purge of N2O. Its barrier on the bare face is 1.35 eV. Made ten times faster both ways, it raises the growth a few cycles later from 0.097 to 0.19, the most of 18 tried that pile up no residue. Over the last 20 of 200 more cycles the mean growth is 0.18 with that haste, and 0.098 without."}}, "rev-vdW-DF2, if every adsorbate crowds every other": {"50 to 75 °C": "no growth of Ir", "100 °C": "self-limited growth, with solid C favoured", "125 to 250 °C": "unlimited growth, with solid C favoured", "275 °C": "growth, with solid C favoured; the deposit rises steeply with a longer dose of Ir(Me-amd)(CO)2, to several layers", "300 °C": "no growth of Ir, with solid C favoured", "325 to 650 °C": "unlimited growth, with solid C favoured"}}, "one_simulated_cycle": {"about": "Cycle 5 of rev-vdW-DF2's simulation at 300 °C, on each nm². Only the largest amounts are given.", "doses": [{"dose": "Ir(Me-amd)(CO)2", "gases_given_off_less_taken_up": {"CO(g)": 50, "H2(g)": 31, "Ir(Me-amd)(CO)2(g)": -26, "CH3NC(CH3)NCH2(g)": 15, "CH3CN(g)": 11, "HCN(g)": 10, "CO2(g)": 4.7}, "left_after_its_purge": {"CHCNCH*": 2.8, "CH*": 1.1, "C*": 0.76, "CN*": 0.33, "N*": 0.051}}, {"dose": "N2O", "gases_given_off_less_taken_up": {"N2O(g)": -28, "N2(g)": 28, "CO2(g)": 7.7, "H2O(g)": 3.1, "HCN(g)": 0.54, "O2(g)": 0.1, "NO(g)": 0.042}, "left_after_its_purge": {"O*": 8.7, "CN*": 2.7}}]}, "simulated_window_up_to_400_°C": {"rev-vdW-DF2": "275 to 300 °C", "r²SCAN+rVV10": "300 to 350 °C", "optB88-vdW": "none", "RPBE": "350 to 400 °C", "agreement": "The functionals disagree on whether there is one.", "rev-vdW-DF2, if every adsorbate crowds every other": "none", "rev-vdW-DF2, if the steps whose tops weren't found have no barrier": "275 to 300 °C", "what the precursor's own deposition leaves of each window if its carbon can also become graphite with no barrier": {"rev-vdW-DF2": "none", "r²SCAN+rVV10": "none", "RPBE": "350 to 400 °C"}, "caveat": "Within rev-vdW-DF2's window, a long dose of the precursor by itself favours solid C. It might go on decomposing on that solid, which the model can't show, so a real window may end far lower.", "solids_within_a_cycle": "At 300 °C rev-vdW-DF2 favours solid C after Ir(Me-amd)(CO)2, by 0.98 eV an atom; and IrO2 after N2O, by 0.22 eV an atom. The model keeps such atoms on top, for another dose to remove, so a real film may be less pure, or that solid.", "self-limited growth, without the window's other conditions": {"rev-vdW-DF2": "125 to 300 °C", "r²SCAN+rVV10": "150 to 350 °C", "optB88-vdW": "75 and 150 to 175 °C", "RPBE": "250 to 400 °C"}}}